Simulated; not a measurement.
{"formula": "Zr3O", "space_group": "R-3c", "property": "surface energy and work function", "of": {"face": "(1 1 -2 3)", "terminations": ["O, with 3 Zr at 1.03 Å beneath it as cut", "3 Zr, with O at 0.21 Å beneath it as cut"]}, "method": {"name": "r²SCAN on a slab", "program": "dft", "known_error": "In our r²SCAN tests, work functions were 0.2 eV too low on average and up to 0.7 (37 faces of 16 crystals), and five elements' mean surface energies within 21% of measurement; compounds' are untested."}, "notes": ["The surface stress is rough: in our test on one face of a metal, it went from 0.8 to 1.9 N/m with the mesh and the thickness.", "The cut breaks 36.2 Zr–Zr (3.20 to 3.35 Å) and 8.6 Zr–O (2.27 Å) bonds per nm², for the two new faces together.", "The slab's two sides differ, so its energy and stress are their means, and any pair of numbers is in the order of the terminations.", "The slab is bare and stoichiometric. A learned potential (PET-OMat) chose its cut and starting positions, from which r²SCAN relaxed it, with its middle held. A reconstruction may have been missed, and no other thickness was tried."], "structure": {"cell": {"a": 5.656, "c": 15.581}, "sites": [["Zr", "18e", 0.3419, 0, 0.25], ["O", "6b", 0, 0, 0]], "relaxed_in": "r²SCAN", "starting_structure": "a measured one from the Crystallography Open Database", "slab": {"atoms": 40, "thickness_A": 12.4, "surface_cell": {"a": 6.13, "b": 9.8, "gamma": 74.6}}}, "values": {"mean_surface_energy_J_per_m2": 1.82, "work_function_eV": [3.61, 3.79], "mean_tensile_surface_stress_averaged_over_directions_N_per_m": 1.9, "outer_atoms_move_out_from_slab_middle_A": [{"O": -0.26}, {"Zr": -0.11}]}, "ground_state": {"method": "r²SCAN", "program": "dft", "energy_above_hull_meV_per_atom": 0, "magnetic_order": "none"}, "notes_on_the_results": {"notes": ["Another cut of this face gives 1.82 J/m²."]}, "run_times": {"this_property": ["The learned potential PET-OMat, screening and relaxations of candidate slabs, 3 runs (at most 112 atoms): from 38 s (1 face) to 2.5 min (13 faces) on 16 vCPUs (Intel Xeon), summing to 4.0 min.", "r²SCAN relaxation in a fixed cell, 5 runs (cell with vacuum): from 1.9 min (24 atoms, 49 k-points, 5 steps) to 15 min (80 atoms, 12 k-points, 7 steps) on 16 vCPUs (AMD EPYC), summing to 49 min.", "r²SCAN single point, 9 runs: from 17 s (24 atoms, 100 k-points, cell with vacuum) to 7.5 min (80 atoms, 30 k-points, cell with vacuum) on 16 vCPUs (AMD EPYC), summing to 19 min.", "r²SCAN single point (8 atoms, 1,300 k-points): 36 s on 4 vCPUs (AMD EPYC).", "Together these used 19 vCPU-hours.", "These runs were for 5 cuts of its faces together."]}}